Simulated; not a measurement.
{"formula": "CrNi5Rh6", "space_group": "Cmmm", "property": "plasma frequency and Fermi velocity", "method": {"name": "r²SCAN", "program": "The DFT code and BoltzTraP2 26.3.1", "known_error": "In our tests on 28 metals, its plasma frequencies missed the measured ones by 13% in the median and were mostly too high, most of all in the magnets Fe and FeSn, at 1.7 and 2.6 times the measured."}, "notes": ["BoltzTraP2 interpolated the bands from 11726 irreducible k-points. The sums over the Fermi surface are at 300 K, without spin–orbit coupling. The plasma frequency is Drude's, unscreened. All electrons are taken to have one mean free path λ, which isn't calculated. Correlations that make electrons heavier are left out.", "These are the figures of the magnetic order that is given, and can change much with that order.", "The remaining notes are on the crystal's structure and ground state.", "r²SCAN puts the magnetic metals Cr, Fe and Co too low in energy beside many of their compounds, so one that has been made can seem unstable, most of all where that element is among its competing phases.", "r²SCAN can give a metal moments that are too large, or that the real one lacks, and can choose the wrong order."], "caution": "The crystal's structure or ground state is in some doubt; see the notes after the results.", "values": {"plasma_frequency_eV": 5.39, "rms_fermi_velocity_1e5_m_per_s": 3.84, "resistivity_times_mean_free_path_1e-16_ohm_m2": 7.34, "lowest_plasma_frequency_eV": 5.11, "highest_plasma_frequency_eV": 5.61, "resistivity_times_mean_free_path_along_best_axis_1e-16_ohm_m2": 6.89, "resistivity_times_mean_free_path_along_worst_axis_1e-16_ohm_m2": 7.71, "spin_polarisation_of_current_percent": -13}, "structure": {"cell": {"a": 3.729, "b": 11.184, "c": 7.225}, "sites": [["Cr", "2a", 0, 0, 0], ["Ni", "2d", 0, 0, 0.5], ["Ni", "4i", 0, 0.3314, 0], ["Ni", "4j", 0, 0.3359, 0.5], ["Rh", "4l", 0, 0.5, 0.2492], ["Rh", "8n", 0, 0.1675, 0.2507]], "relaxed_in": "r²SCAN", "starting_structure": "a calculated one from the Alexandria database"}, "ground_state": {"method": "r²SCAN", "program": "dft", "energy_above_hull_meV_per_atom": 42, "magnetic_order": "ferrimagnetic"}, "notes_on_the_results": {"notes": ["The plasma frequency is 5.61 eV along a, 5.45 along b and 5.11 along c, with a root mean square of 5.39.", "The resistivity times λ is 6.89 × 10⁻¹⁶ Ω m² along a, 7.48 along b and 7.71 along c, with a harmonic mean of 7.34.", "The mean plasma frequency is 3.56 eV for the majority spin and 4.05 eV for the minority spin, which add in squares. In these sums the two spins have 0.20 and 0.75 states per eV and atom, with root-mean-square velocities of 5.50 and 3.25 × 10⁵ m/s. With one relaxation time, the current's spin polarisation is 13%, in favour of the minority spin.", "The remaining notes are on the crystal's structure and ground state.", "The ground state leaves out spin–orbit coupling, which is strong on Rh, and can change or remove the moments, and with them the order and any gap."]}, "run_times": {"this_property": ["r²SCAN single point with band energies, 61 runs (12 atoms, 600 k-points, spin-polarised): from 29 s (bands at 102 k-points) to 3.4 min (bands at 320 k-points) on 16 vCPUs (Intel Xeon), summing to 54 min.", "BoltzTraP2, band interpolation and Boltzmann transport, 4 runs (12 atoms, 26 bands): from 13 s (102 irreducible k-points) to 27 s (1,567 irreducible k-points) on 4 vCPUs (Intel Xeon), summing to 69 s.", "BoltzTraP2, band interpolation and Boltzmann transport, 2 runs (12 atoms, 26 bands): 81 s (4,212 irreducible k-points) and 8.5 min (11,726 irreducible k-points) on 32 vCPUs (Intel Xeon).", "Together these used 20 vCPU-hours."]}}